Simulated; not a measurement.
{"formula": "Zr3Pt3Sb4", "space_group": "I-43d", "property": "orbital make-up of the electronic states", "method": {"name": "r²SCAN, with Löwdin's projections of the states", "program": "our DFT code", "known_error": "In our tests on 61 crystals, our DFT code and VASP agreed within 0.05 eV on a centre and 1 point on a share nine times in ten, but another choice of orbitals often changes a share by 10 to 60% of itself, and typically moves a centre by 0.1 eV, or by 0.3 for an early metal's d and 0.7 for a metal's p."}, "notes": ["Our DFT code projects the states on free atoms' orbitals, made orthogonal by Löwdin's method, and our own script averages over energy, so counts and shares are approximate.", "A shell's centre is the mean energy of the middle 80% of its filled states, over all its element's atoms, and its marks are the means around their 10% and 90% points. Its count includes its share of the bonds, so a formally empty shell has one too.", "Energies are from the valence-band top, and states are counted down to −12 eV, or −17 for Zr 4d, Sb 5s and Sb 5p. A shell may have gaps between its marks, so its centre is a mean and needn't be a level. Weight in a distant band can pull a mark far out, and the centre too.", "The shares of the highest filled and the lowest empty state are means over any states that are degenerate with them. Those within 0.3 eV can differ, since a flatter band nearby can outweigh that state.", "The rest of the states lies in shells that aren't named, such as most elements' outer s, or in no orbital, as between the atoms. Most metals' empty p shells aren't projected on, so their neighbours' counts and shares take in part of that weight.", "These states are calculated without spin–orbit coupling, which would split Pt 5d and Sb 5p."], "caution": "The crystal's structure or ground state is in some doubt; see the notes after the results.", "values": {"filled_shells": {"Zr 4d": {"electrons_per_atom": 3.0, "centre_eV": -2.3, "lower_mark_eV": -6.4, "upper_mark_eV": -0.3}, "Pt 5d": {"electrons_per_atom": 9.0, "centre_eV": -3.94, "lower_mark_eV": -5.5, "upper_mark_eV": -2.0}, "Sb 5s": {"electrons_per_atom": 1.6, "centre_eV": -9.6, "lower_mark_eV": -11.2, "upper_mark_eV": -3.5}, "Sb 5p": {"electrons_per_atom": 3.6, "centre_eV": -3.3, "lower_mark_eV": -6.2, "upper_mark_eV": -0.5}}, "shares_within_0.3_eV_of_the_valence_band_top_percent": {"Sb 5p": 42, "Zr 4d": 36, "Pt 5d": 12, "Sb 5s": 2, "the rest": 8}, "shares_within_0.3_eV_of_the_conduction_band_bottom_percent": {"Zr 4d": 64, "Pt 5d": 13, "Sb 5p": 9, "Sb 5s": 3, "the rest": 12}, "shares_of_the_highest_filled_state_percent": {"Sb 5p": 49, "Zr 4d": 31, "Pt 5d": 15, "the rest": 5}, "shares_of_the_lowest_empty_state_percent": {"Zr 4d": 57, "Pt 5d": 22, "Sb 5p": 12, "the rest": 9}}, "structure": {"cell": {"a": 9.447}, "sites": [["Zr", "12a", 0.375, 0, 0.25], ["Pt", "12b", 0.875, 0, 0.25], ["Sb", "16c", 0.0903, 0.0903, 0.0903]], "relaxed_in": "r²SCAN", "starting_structure": "a calculated one from the Materials Project"}, "ground_state": {"method": "r²SCAN", "program": "our DFT code", "energy_above_hull_meV_per_atom": 64, "magnetic_order": "none"}, "notes_on_the_results": {"notes": ["The remaining notes are on the crystal's structure and ground state.", "Without spin–orbit coupling, a narrow gap in r²SCAN of a compound of Sb, Te, Hg or Tl can be too wide as well as too narrow."]}, "run_times": {"this_property": ["Our DFT code, r²SCAN single point with density of states (20 atoms, 5×5×5 k-mesh, 9×9×9 k-mesh for the density of states): 58 s on 16 vCPUs (AMD EPYC)."]}}